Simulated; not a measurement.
{"formula": "Cs2PaBr6", "space_group": "Fm-3m", "property": "magnetic ground state among collinear orders", "method": {"name": "r²SCAN+rVV10", "program": "dft", "known_error": "On compounds of Ce, Yb and the actinides in our tests, it told rightly whether a magnet has a net moment or is an antiferromagnet in 29 of 41, and gave moments to 30 of 43 that have no magnetic order. Its competing phases and elements may have used any of our builds. Put on one zero, their energies agreed within 0.13 meV per atom in nine of ten, but about one magnetic run in fifty ended in another state."}, "notes": ["The moments are spins alone, and a site's is that within a sphere whose radius is about 0.4 of its atom's shortest bond.", "The values with spin–orbit coupling rest on a further run, with no atom moved and the spins started along c. All the others leave it out.", "Few compounds of Pa have been made, so a missing competing phase is likelier than usual.", "A partly filled 5f shell has several states in r²SCAN, and a calculation can end in one that is up to 0.1 eV per atom above the lowest, with another gap and another ranking of the magnetic orders.", "The moments on protactinium are the spins alone, without the orbital moment, which opposes the spin and is usually as large or larger. The real moments on protactinium, and their order, may be quite different, or they may vanish.", "r²SCAN puts the filled 5f levels of protactinium too high and the empty ones too low, so the real gap may be much wider than r²SCAN's, as it was by 1.5 to 2 eV in our tests of three dioxides.", "With spin–orbit coupling a gap in r²SCAN+rVV10 is usually too narrow, so it needn't be nearer the real one than the gap without."], "caution": "Some of these results are doubtful; see the notes after them.", "structure": {"cell": {"a": 11.042}, "sites": [["Cs", "8c", 0.25, 0.25, 0.25], ["Pa", "4a", 0, 0, 0], ["Br", "24e", 0.253, 0, 0]], "relaxed_in": "r²SCAN+rVV10", "starting_structure": "a calculated one from the Open Quantum Materials Database"}, "values": {"magnetic_order": "ferromagnetic", "kind_of_order_is_decided_in_this_method": false, "net_moment_μB_per_formula_unit": 1.0, "magnetisation_T": 0.035, "site_moments_μB": {"Pa": 0.96}, "with_spin_orbit": {"sizes_of_spin_moments_μB": {"Pa": 0.89}, "net_spin_moment_μB_per_formula_unit": 0.94}, "without_it_on_the_same_k_points": {"sizes_of_spin_moments_μB": {"Pa": 0.96}, "net_spin_moment_μB_per_formula_unit": 1.0}, "list_of_orders": [{"order": "spins opposed in 2/3 of the Pa–Pa pairs at 7.81 Å", "energy_meV_per_magnetic_atom": -0.2}, {"order": "spins opposed in half of the Pa–Pa pairs at 7.81 Å", "energy_meV_per_magnetic_atom": -0.2}, {"order": "parallel spins", "energy_meV_per_magnetic_atom": 0}, {"order": "no moments", "energy_meV_per_magnetic_atom": 602}]}, "ground_state": {"method": "r²SCAN+rVV10", "program": "dft", "energy_above_hull_meV_per_atom": 0}, "notes_on_the_results": {"notes": ["By their coarse meshes of k-points, the list's energies can be several meV off.", "The crystal's relaxation began in space group I4/mmm with 9 atoms in the primitive cell, and ended within 0.03 Å of the higher symmetry of space group Fm-3m.", "The magnetic order is undecided, since the lowest states are too close to rank with confidence. One of them has opposed spins and no net moment, and the values are for another. The spins lie 7.8 Å or more apart and hardly couple, so they would be paramagnetic at all but the lowest temperatures.", "No state is clearly lower than this one, of those found from four collinear starts. The list's distances and energies, per Pa, are from rougher runs with fewer k-points, on the structure relaxed from parallel spins. With the two compared states relaxed and with the full k-points, the best other state lies 0.2 meV per Pa lower. That is so slight that parallel spins are shown by convention. The gap depends on the order: in r²SCAN+rVV10 and on the same k-points, another state, with opposed spins and no net moment, has a gap that is 0.06 eV wider. In the list, the state at +602 is a metal."]}}